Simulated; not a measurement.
{"formula": "Y8C3OSe4", "space_group": "R-3m", "property": "electric field gradients and quadrupole couplings", "method": {"name": "r²SCAN", "program": "dft", "known_error": "In our tests on 74 crystals, 83 quadrupole couplings of various elements lay typically 10% from the measured ones, and within 25% four times in five, though small ones can be far off."}, "notes": ["The gradients are for atoms at rest. Vzz is the tensor's principal value of largest size. A coupling is the size of eQVzz/h, for the isotope's tabulated quadrupole moment Q (Stone, IAEA, INDC(NDS)-0833, 2021). A site's number counts its element's sites in the structure's order."], "caution": "Some of these results are doubtful; see the notes after them.", "values": {"sites": {"Y1": {"Vzz_1e21_V_per_m2": 0.86, "asymmetry": 0.0}, "Y2": {"Vzz_1e21_V_per_m2": 8.11, "asymmetry": 0.24}, "C": {"Vzz_1e21_V_per_m2": -0.29, "asymmetry": 0.27}, "O": {"Vzz_1e21_V_per_m2": -0.3, "asymmetry": 0.0, "Vzz_axis": "along c", "isotope": "17O", "quadrupole_coupling_size_MHz": 0.186, "highest_NQR_line_MHz": 0.056}, "Se1": {"Vzz_1e21_V_per_m2": 4.64, "asymmetry": 0.0}, "Se2": {"Vzz_1e21_V_per_m2": 5.97, "asymmetry": 0.29}}}, "structure": {"cell": {"a": 7.481, "c": 19.541}, "sites": [["Y", "6c", 0, 0, 0.2354], ["Y", "18h", 0.1632, 0.8368, 0.0988], ["C", "9d", 0.5, 0, 0.5], ["O", "3b", 0, 0, 0.5], ["Se", "3a", 0, 0, 0], ["Se", "9e", 0.5, 0, 0]], "relaxed_in": "r²SCAN", "starting_structure": "a calculated one from the Alexandria database"}, "ground_state": {"method": "r²SCAN", "program": "dft", "energy_above_hull_meV_per_atom": 23, "magnetic_order": "none"}, "notes_on_the_results": {"notes": ["By Löwdin's projections, O's p orbital along the axis of Vzz holds 1.68 electrons, and the two across it 1.66 each on average. These counts move charge from anions to cations, so they compare only between sites with like neighbours, and to about 0.03 electron. In our tests an imbalance of under 0.2 electron followed the gradient poorly.", "At Y1, Y2, C, Se1 and Se2, a coarser mesh of k-points may change the gradient by up to a quarter, or by 0.04 × 10²¹ V/m² where it is small."]}, "run_times": {"this_property": ["r²SCAN single point with electric field gradients, 2 runs (16 atoms): 8 s (7×7×7 k-mesh) and 13 s (9×9×9 k-mesh) on 16 vCPUs (AMD EPYC).", "r²SCAN single point (16 atoms, 9×9×9 k-mesh): 20 s on 16 vCPUs (AMD EPYC).", "Together these used 11 vCPU-minutes."]}}